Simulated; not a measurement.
{"formula": "Ti5NbMn4", "space_group": "P4/mmm", "property": "relaxed structure and formation energy", "method": {"name": "r²SCAN", "program": "dft", "known_error": "On magnetic metals in our tests, it missed measured formation enthalpies by 0.08 eV per atom and volumes by 2% on average. Its competing phases and elements may have used any of our builds. Put on one zero, their energies agreed within 0.13 meV per atom in nine of ten, but about one magnetic run in fifty ended in another state."}, "notes": ["A learned potential took the relaxation's first steps, and DFT finished it. No distortion of lower symmetry was looked for, except any that an order of spins or orbitals brings, so the crystal may be unstable against one.", "The hull is built from a list of measured and predicted phases of these elements, in the same method. Most of those were relaxed by a learned potential and then loosely by DFT, which in a few left the potential's cell as it was.", "In our tests the cohesive energies of 22 transition metals missed by 0.4 eV per atom on average, and a compound carries its elements' errors in proportion.", "The states at the Fermi level are averaged over about 0.1 eV.", "A label such as Ti1 counts that element's sites, in the structure's order.", "The formation energy is relative to ω-Ti (lower in r²SCAN than its usual form), bcc Nb and antiferromagnetic δ-Mn (lower in r²SCAN than its usual form).", "Our list of phases has no other structure of this formula, so none was compared.", "r²SCAN can give a metal moments that are too large, or that the real one lacks, and can choose the wrong order."], "caution": "Some of these results are doubtful; see the notes after them.", "structure": {"cell": {"a": 3.005, "c": 15.97}, "sites": [["Ti", "1a", 0, 0, 0], ["Ti", "2g", 0, 0, 0.1932], ["Ti", "2g", 0, 0, 0.3748], ["Nb", "1d", 0.5, 0.5, 0.5], ["Mn", "2h", 0.5, 0.5, 0.0949], ["Mn", "2h", 0.5, 0.5, 0.2857]], "relaxed_in": "r²SCAN", "before_relaxation": {"source": "a calculated one from the Alexandria database", "space_group": "P4/mmm", "cell": {"a": 2.997, "c": 15.814}, "sites": [["Ti", "1a", 0, 0, 0], ["Ti", "2g", 0, 0, 0.1893], ["Ti", "2g", 0, 0, 0.3732], ["Nb", "1d", 0.5, 0.5, 0.5], ["Mn", "2h", 0.5, 0.5, 0.0942], ["Mn", "2h", 0.5, 0.5, 0.2851]]}}, "values": {"formation_energy_eV_per_atom": -0.079, "energy_above_hull_meV_per_atom": 19, "cohesive_energy_eV_per_atom": 4.36, "band_gap_eV": 0.0, "states_at_fermi_level_per_eV_per_atom": 0.86, "unenhanced_sommerfeld_coefficient_mJ_per_K2_per_mol_of_atoms": 2.03, "density_g_per_cm3": 6.36, "volume_Å3_per_atom": 14.42, "magnetic_order": "antiferromagnetic", "kind_of_order_is_decided_in_this_method": false, "net_moment_μB_per_formula_unit": 0.0, "dimensions_of_bonding": 3, "is_polar": false, "nearest_neighbours_Å": {"Ti–Mn": 2.56, "Ti–Nb": 2.92}, "neighbours": {"Ti1": "8 Mn at 2.61 Å and 6 Ti (4 at 3.00 and 2 at 3.08 Å)", "Ti2": "8 Mn (4 at 2.59 and 4 at 2.64 Å) and 6 Ti (1 at 2.90, 4 at 3.00 and 1 at 3.08 Å)", "Ti3": "4 Mn at 2.56 Å, 5 Ti (1 at 2.90 and 4 at 3.00 Å) and 4 Nb at 2.92 Å", "Nb": "8 Ti at 2.92 Å and 4 Nb at 3.00 Å", "Mn1": "8 Ti (4 at 2.61 and 4 at 2.64 Å) and 6 Mn (4 at 3.00, 1 at 3.03 and 1 at 3.05 Å)", "Mn2": "8 Ti (4 at 2.56 and 4 at 2.59 Å) and 5 Mn (4 at 3.00 and 1 at 3.05 Å)"}, "shortest_distances_of_other_pairs_Å": {"Nb–Mn": 3.42}, "lowest_mixture_of_other_formulas": [{"formula": "TiMn", "space_group": "Pm-3m", "share_of_atoms": 0.8, "formation_energy_eV_per_atom": -0.124, "structure_is_by_analogy": true}, {"formula": "Nb", "share_of_atoms": 0.1}, {"formula": "Ti", "share_of_atoms": 0.1}], "energy_above_that_mixture_meV_per_atom": 19}, "notes_on_the_results": {"notes": ["The relaxed crystal is itself among the listed phases, one from Alexandria.", "The magnetic order is undecided, since the lowest states are too close to rank with confidence."]}, "run_times": {"relaxation_and_ground_state": ["The learned potential PET-OMat, first guess at the structure, which DFT may not use (10 atoms): 10 s on 4 vCPUs (AMD EPYC).", "r²SCAN single point, 18 runs (spin-polarised): from 16 s (10 atoms, 64 k-points) to 14 min (10 atoms, 324 k-points, light settings) on 4 vCPUs, summing to 64 min.", "r²SCAN single point, 9 runs (20 atoms, spin-polarised, light settings): from 33 s (200 k-points) to 3.7 min (162 k-points) on 16 vCPUs, summing to 14 min.", "r²SCAN single point (20 atoms, 200 k-points, spin-polarised, light settings): 16 s on one H100 GPU.", "r²SCAN relaxation, 3 runs (spin-polarised): from 65 s (10 atoms, 324 k-points, 7 steps) to 2.9 min (20 atoms, 288 k-points, 4 steps) on 4 vCPUs (Intel Xeon), summing to 5.6 min.", "r²SCAN single point, 16 runs: from 11 s (10 atoms, 324 k-points, spin-polarised, light settings) to 6.3 min (20 atoms, 288 k-points, spin-polarised) on 4 vCPUs, summing to 28 min.", "r²SCAN single point (20 atoms, 200 k-points, spin-polarised, light settings): 1.8 min on 16 vCPUs (Intel Xeon).", "r²SCAN single point, with its SCF unconverged (20 atoms, 162 k-points, spin-polarised, light settings): 3.2 min on 4 vCPUs (Intel Xeon 6975P-C).", "r²SCAN relaxation (20 atoms, 132 k-points, spin-polarised, 8 steps): 12 min on 4 vCPUs (AMD EPYC 9R45).", "r²SCAN single point with band energies (20 atoms, 288 k-points, bands at 126 k-points, spin-polarised): 60 s on 16 vCPUs (AMD EPYC).", "Together these used 12 vCPU-hours and 16 s of an H100."]}}